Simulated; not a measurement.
{"formula": "Mg6GaO8", "space_group": "Fm-3m", "property": "magnetic moments under pressure", "method": {"name": "r²SCAN, from cells of slightly less and more volume with the shape and atoms relaxed, at 0 K", "program": "dft", "known_error": "In our tests of r²SCAN on three strongly magnetic metals, the net moment's fall with pressure was within 12% of the measured one in two of them, but three times too small in YFe₂, and in 29 crystals whose d ln m/d ln V was 1 or more, another meta-GGA found no magnetic order in half, and typically differed by a factor of two in the rest."}, "notes": ["The remaining notes are on the crystal's structure and ground state.", "Without a U, r²SCAN can turn an insulating oxide or halide with moments into a metal.", "r²SCAN can give a metal moments that are too large, or that the real one lacks, and can choose the wrong order."], "structure": {"cell": {"a": 8.4}, "sites": [["Mg", "24d", 0, 0.25, 0.25], ["Ga", "4a", 0, 0, 0], ["O", "8c", 0.25, 0.25, 0.25], ["O", "24e", 0.2342, 0, 0]], "relaxed_in": "r²SCAN", "starting_structure": "a calculated one from the Alexandria database"}, "values": {"log_moment_slope_with_log_volume": 0.17, "hydrostatic_bulk_modulus_GPa": 147}, "ground_state": {"method": "r²SCAN", "program": "dft", "energy_above_hull_meV_per_atom": 106, "magnetic_order": "ferromagnetic"}, "notes_on_the_results": {"notes": ["With 2% less and more volume (steps of 0.02 in ln V), and the shape and atoms relaxed, in the same magnetic order, the pressure changes by +3.06 and −2.82 GPa, which is a bulk modulus of 147 GPa.", "The integral of the spin density's size, which is 0.08 μB per atom, changes by −0.35% when squeezed and by +0.35% when stretched, so d ln m/d ln V is 0.17. The net moment doesn't change.", "The remaining notes are on the crystal's structure and ground state.", "The ground state's Fermi level lies about 0.3 eV below a gap of about 5.1 eV, with 1 hole between them for every 15 atoms."]}, "run_times": {"this_property": ["r²SCAN relaxation in a fixed cell, 3 runs (15 atoms, 9×9×9 k-mesh, spin-polarised): from 9 s (1 step) to 15 s (3 steps) on 16 vCPUs (AMD EPYC), summing to 35 s."]}}